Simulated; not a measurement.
{"formula": "Y0.5Sr0.5B6", "space_group": "Pm-3m", "property": "random alloy", "of": {"alloy": "Y1-xSrxB6", "x": 0.5}, "method": {"name": "r²SCAN on a special quasirandom cell of 112 atoms, at 0 K and without the entropy of mixing", "program": "The DFT code, and icet 4.0 for the arrangement", "known_error": "We have no test on such alloys, and in our tests on eight alloys of two metals, the mixing energy missed the measured or fitted one by 17 meV per atom on average, and by 48 in Cu–Au."}, "notes": ["In our tests two codes' mixing energies differed by up to 1.3 meV per atom, which here would be 0.04 eV in the interaction parameter.", "Neither end member was found to have moments, and the cell was calculated without spin.", "The distances are means over each shared site's 24 nearest atoms."], "values": {"mixing_energy_meV_per_atom": -7.3, "interaction_parameter_eV_per_shared_site": -0.205, "formation_energy_eV_per_atom": -0.503, "density_g_per_cm3": 3.6, "volume_Å3_per_atom": 10.09, "volume_above_vegards_law_percent": -0.4, "mean_nearest_neighbour_distances_Å": {"Y–B": 3.03, "Sr–B": 3.05}}, "structure": {"cell": {"a": 4.134}, "sites": [[{"Y": 0.5, "Sr": 0.5}, "1a", 0, 0, 0], ["B", "6f", 0.2008, 0.5, 0.5]], "relaxed_in": "r²SCAN", "starting_structure": "one between the relaxed YB6 and SrB6, both begun in the structure of YB6, which is a calculated one from the Materials Project"}, "ground_state": {"method": "r²SCAN", "program": "dft", "energy_above_hull_meV_per_atom": 1}, "notes_on_the_results": {"notes": ["Among measured and predicted phases the hull is of Sr3YB24 (Pmmm), YB4 (P4/mbm) and YB12 (Fm-3m), and lies 8 meV per atom below the end members in this structure, from which the mixing energy is taken.", "The mixing energy takes the end members on the cell's own k-points, and would be −7.2 meV per atom with them on their usual meshes. In our tests on small cells of metals, the k-points left errors of up to 4 meV per atom in the mixing energy.", "The structure is the supercell's average, in YB6's symmetry, and the atoms lie up to 0.09 Å from its sites. A learned potential took the relaxation's first steps, and DFT finished it.", "The formation energy is relative to fcc Sr (ferromagnetic in r²SCAN, unlike the real metal; the moments lower that metal by about 8 meV per Sr atom), hcp Y (ferromagnetic in r²SCAN, unlike the real metal; the moments lower that metal by about 40 meV per Y atom) and α-rhombohedral B.", "Another structure of this formula, one built by analogy with a form of SrSmB₁₂, in space group P4/mmm, lies 2 meV per atom below the crystal, which counts as a tie, and has nearly the same volume."]}, "run_times": {"this_property": ["r²SCAN single point, 4 runs (7 atoms): from 3 s (500 k-points, light settings) to 4 s (500 k-points, spin-polarised, light settings) on 4 vCPUs (AMD EPYC), summing to 15 s.", "r²SCAN relaxation (7 atoms, 9×9×9 k-mesh, 6 steps): 5 s on 4 vCPUs (AMD EPYC).", "r²SCAN single point with band energies (7 atoms, 686 k-points, bands at 140 k-points): 4 s on 4 vCPUs (AMD EPYC).", "The learned potential PET-MAD, first guess at the structure, which DFT may not use (7 atoms): 19 s on 4 vCPUs (AMD EPYC).", "r²SCAN single point, 6 runs (7 atoms): from 3 s (256 k-points, light settings) to 8 s (12×12×12 k-mesh) on 4 vCPUs (AMD EPYC), summing to 32 s.", "r²SCAN single point (112 atoms, 108 k-points): 3.4 min on 16 vCPUs (AMD EPYC).", "r²SCAN relaxation (7 atoms, 500 k-points, 6 steps): 8 s on 4 vCPUs (AMD EPYC).", "r²SCAN relaxation (112 atoms, 60 k-points, 5 steps): 3.6 min on 16 vCPUs (AMD EPYC).", "r²SCAN single point with band energies, 4 runs (7 atoms, 500 k-points): from 3 s (bands at 6 k-points) to 6 s (bands at 339 k-points) on 4 vCPUs (AMD EPYC), summing to 17 s.", "The learned potential PET-MAD, relaxations of the shaken end members, with the choice of their supercell (112 atoms): 35 s on 4 vCPUs (Intel Xeon).", "icet and the learned potential PET-MAD, search for a special quasirandom structure, and its relaxation to start DFT from (112 atoms): 36 s on 4 vCPUs (Intel Xeon).", "Together these used 2.1 vCPU-hours.", "Its runs, timed or not, include those on its pure end members."]}}